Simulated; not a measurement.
{"formula": "Cu(SO4)2", "space_group": "C2/m", "property": "refractive index and optical absorption", "method": {"name": "r²SCAN+rVV10 by independent particles, moved to HSE06's gap, without excitons, local fields, phonons or spin–orbit coupling", "program": "dft", "known_error": "We have no test on magnets, and in our tests on 54 other crystals with direct gaps over 1.2 eV, it missed the refractive index measured below the gap by 3% on average."}, "notes": ["In a magnet one shift for all transitions is crude, and those within an ion's own shell, which colour many such crystals, are missing. Local fields would lower the index and the absorption most for light polarised perpendicular to its chains.", "HSE06 can hold up moments and open a false gap in a compound of more than divalent copper that is really a metal.", "The onsets share the error of HSE06's gap. In our tests on nine magnetic oxides of copper, HSE06's gap was always wider than the measured one, by 1.4 eV on average.", "The remaining notes are on the crystal's structure and ground state.", "Without a U, the gap in r²SCAN+rVV10 of a compound with moments on an open d shell can be several times too narrow.", "r²SCAN+rVV10 can choose the wrong magnetic order, or give one to a crystal that really has none."], "caution": "Some of these results are doubtful; see the notes after them.", "values": {"refractive_index_at_long_wavelengths": 3.13, "electronic_permittivity": 11.3, "refractive_index_at_589_nm": 2.22, "refractive_index_at_589_nm_by_polarisation": {"at 46° from c": 0.12, "along b": 1.83, "at 40° from a": 4.72}, "birefringence_at_long_wavelengths": 2.929, "birefringence_at_589_nm": 4.593, "abbe_number": null, "onset_of_direct_absorption_at_1_per_μm_eV": 0.7, "onset_above_band_gap_eV": 0.01, "onset_of_direct_absorption_at_10_per_μm_eV": 0.7, "direct_absorption_at_589_nm_per_μm": 26, "efficiency_of_an_ideal_solar_cell_0.5_μm_thick_by_direct_absorption_percent": 23.4}, "structure": {"cell": {"a": 8.989, "b": 6.781, "c": 4.572, "beta": 83.58}, "sites": [["Cu", "2a", 0, 0, 0], ["S", "4i", 0.2032, 0, 0.3376], ["O", "4i", 0.18, 0, 0.6614], ["O", "4i", 0.3598, 0, 0.2407], ["O", "8j", 0.1161, 0.1678, 0.212]], "relaxed_in": "r²SCAN+rVV10", "starting_structure": "a calculated one from the Alexandria database"}, "ground_state": {"method": "r²SCAN+rVV10", "program": "dft", "energy_above_hull_meV_per_atom": 146, "magnetic_order": "antiferromagnetic", "kind_of_order_is_decided_in_this_method": false}, "notes_on_the_results": {"notes": ["Every transition is moved up by 0.27 eV, which makes the least direct gap 0.70 eV, as in HSE06. That is also its band gap.", "The transition across r²SCAN+rVV10's least direct gap is weak: its Kane energy 2|p|²/m is 0.16 eV, as a mean over polarisations. No transition at that point up to 3.0 eV higher has a mean Kane energy of 1 eV. But absorption is strong just above that gap, so the transition across the least direct gap doesn't describe the edge.", "Some polarisation reaches 1 per μm at 0.70 eV, and at 1.09 eV all of them do, a spread of 0.39 eV. The first polarisation lies at 38° from c and the last at 41° from c, 79° apart.", "Up to 8 eV, the mean ε₂, smoothed by 0.1 eV, has 5 peaks, of which the lowest in energy and the most prominent are 21 at 0.8 eV, 7.3 at 2.4 eV, 2.1 at 5.5 eV and 0.30 at 6.8 eV.", "Light of 589 nm lies above the direct gap, so the index there is the real part of a complex one, which we haven't tested and which can change fast with the wavelength. The mean index doesn't rise from 656 nm to 486, where it is 2.14 and 1.65, so it has no Abbe number.", "The mean indices, the absorption, its onsets and the efficiency are from n and k averaged over the three principal polarisations, whose permittivities are the eigenvalues of the complex tensor. The electronic permittivity is the mean of those eigenvalues in the static limit, and so needn't be the mean index squared. At 589 nm the three polarisations have indices of 0.12, 1.83 and 4.72, and coefficients 4πk/λ of 30, 4.0 and 44 per μm. The onsets that are given for single polarisations are for linear ones, which needn't be these. Where the polarisations differ much, a real film or powder can be far from their mean, depending on its grains' size and orientation. For the first polarisation, ε₁ is negative, and a flat face would reflect 84% of the light, so the coefficient says how fast light dies away inside the crystal, and not how much of a beam is absorbed. Strong transitions at lower photon energies push at least one polarisation's ε₁ near or below zero there. Local fields and those transitions' lifetimes would move and weaken that resonance, so the values at this wavelength are only rough.", "Sunlight (AM1.5G) offers 60.8 mA/cm² above the band gap of 0.70 eV, of which a film 500 nm thick on a mirror, with no reflection at its front, absorbs 60.6. With only the radiative loss of a perfect absorber with that gap, a film's efficiency would be 23.4%.", "Where absorption is strong near so narrow a direct gap, a small error in that gap changes the index greatly, even at long wavelengths. So the index, the permittivity and any birefringence may be far off.", "The remaining notes are on the crystal's structure and ground state.", "The crystal's relaxation moved far from the starting structure.", "The magnetic order is undecided, since the lowest states are too close to rank with confidence.", "The gap depends on the order: in r²SCAN+rVV10 and on the same k-points, another state, with a net moment of 1.0 μB per formula unit, has a gap that is 0.07 eV narrower."]}, "run_times": {"this_property": ["HSE06 single point with band energies (22 atoms, 30 k-points, bands at 9 k-points, spin-polarised): 31 s on 16 vCPUs (AMD EPYC).", "PBEsol+U single point (22 atoms, 18 k-points, spin-polarised): 9 s on 4 vCPUs (AMD EPYC).", "HSE06 single point (22 atoms, 30 k-points, spin-polarised): 27 s on 16 vCPUs (AMD EPYC).", "r²SCAN+rVV10 single point with independent-particle optics (22 atoms, 144 k-points, 72-point k-mesh for the optics, 141 bands, k·p interpolation between the k-points, spin-polarised): 41 s on 16 vCPUs (AMD EPYC).", "r²SCAN+rVV10 single point with independent-particle optics (22 atoms, 144 k-points, 1 k-point for the optics, 26 empty bands, spin-polarised): 46 s on 16 vCPUs (AMD EPYC).", "Together these used 39 vCPU-minutes."]}}